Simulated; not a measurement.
{"property": "how strain changes a point defect's energies", "host": "C54 TiSi2", "formula": "TiSi2", "defect": "N on a site of Si", "symbol": "N_Si", "method": "Plane-wave PAW DFT, in a supercell of 96 sites with 4×4×4 k-points, Methfessel–Paxton smearing of 0.2 eV and the defect's own symmetry, at 0 K and without vibrations, dispersion or spin–orbit coupling. It started on that site and was rattled and relaxed, and no other site was searched. PBEsol relaxed the atoms to 0.005 eV/Å without strain, and to 0.01 at each strain of the series. r²SCAN and RPBE each moved the atoms again, without strain. Each method has its own lattice and elastic constants, and its cutoff's middle is 510 eV in PBEsol, 570 eV in r²SCAN and 510 eV in RPBE. Each relaxed cell was searched for lower electronic states of that symmetry. A strained one starts from the unstrained structure and magnetic order, so another form may come lower under strain. Dipoles come from the stress less the perfect supercell's, averaged over the defect's own symmetry.", "known_error": "On about 4×4×4 k-points the main method (PBEsol, or RPBE in Fe, Co and Ni) missed 63 measured volumes of solutes and vacancies in elemental metals by just over 25% of their mean size on average, with every clear sign right, which narrowly fails a mark that was set beforehand. It was worst in iron and for both vacancies that were checked, whose contractions came out about twice the measured ones. No compound was checked. The series' departures from straight lines depend on the k-mesh, and are unsure.", "definitions": "Strain and stress are positive in tension. The conventional cell's a lies along x and its b in the plane of x and y, and tensors are listed as xx, yy, zz, yz, xz and xy. The elastic dipole is minus the formation energy's slope in the strain, with the atoms' chemical potentials fixed. The relaxation volume is that energy's slope in the pressure, where 1 Å³ is 6.24 meV/GPa. It's the crystal's change of volume at a fixed number of sites. An atom's listed neighbours are only its nearest, and may leave out bonds that are over about a tenth longer. Under biaxial strain the crystal is a film on the named plane with a free face, and under uniaxial stress a bar along the named direction with free sides, both by linear elasticity.", "notes": ["In this host the slopes under biaxial strain or uniaxial stress may depend on the k-mesh. In three of eight repeats on a finer k-mesh in non-cubic metals, a single defect's slope under biaxial strain or uniaxial stress moved by 12 to 17%, while its volume held."], "host_crystal": {"space_group": "Fddd", "a_b_c_Å": {"PBEsol": [4.76, 8.179, 8.5], "r²SCAN": [4.779, 8.228, 8.52], "RPBE": [4.836, 8.32, 8.61]}, "volume_per_atom_Å3": {"PBEsol": 13.79, "r²SCAN": 13.96, "RPBE": 14.44}, "bulk_modulus_GPa": {"PBEsol": 151, "r²SCAN": 147, "RPBE": 134}, "elastic_constants_in_PBEsol_GPa": {"C11": 336, "C12": 31, "C13": 87, "C22": 338, "C23": 27, "C33": 428, "C44": 76, "C55": 111, "C66": 124}}, "structure_in_PBEsol": {"point_group_within_0.04_Å": "2", "in_words": "One N has 2 Ti at 2.15 Å and 1 Ti at 2.34 Å, and lies 0.29 Å from a site of Si, which in the perfect crystal has 10 neighbours at a mean 2.65 Å. The host's other largest moves are Ti by 0.33 Å and Ti by 0.33 Å.", "nearest_atoms_Å": ["N 0.00 0.00 0.00", "Ti 1.04 -0.35 -1.85", "Ti -1.04 -0.35 1.85", "Ti 0.00 -2.34 0.00"]}, "Bader_charges_and_volumes_in_PBEsol": "N -1.26 e and 12.2 Å³; the perfect host's Si -0.54 e and 15.6 Å³; the perfect host's Ti +1.08 e and 10.2 Å³", "elastic_dipole_eV": {"PBEsol": [-4.0, -4.9, -9.1, 0.0, 5.1, 0.0], "r²SCAN": [-3.2, -3.7, -8.2, 0.0, 6.2, 0.0], "RPBE": [-2.7, -3.4, -7.7, 0.0, 5.6, 0.0]}, "relaxation_volume_Å3": {"PBEsol": -6.0, "r²SCAN": -5.1, "RPBE": -5.1}, "slopes_of_the_formation_energy": {"meV_per_%_of_biaxial_strain": {"(0 0 1)": {"PBEsol": 65, "r²SCAN": 48, "RPBE": 40}}, "meV_per_%_of_strain_under_uniaxial_stress": {"[1 0 0]": {"PBEsol": 19, "r²SCAN": 14, "RPBE": 9}}}, "agreement_of_the_methods": "Each of the defect's volumes and slopes has 3 methods. Of the 3 that aren't close to zero, they agree on every sign, and their range is a median 38% of the largest size.", "series_in_PBEsol": {"hydrostatic_pressure": {"volume_change_%": [-1.5, 0.0, 1.5], "pressure_GPa": [2.35, 0.0, -2.19], "defect": {"change_in_formation_energy_meV": [-90, 0, 80], "mean_distance_from_N_to_its_3_nearest_Ti_Å": [2.224, 2.211, 2.198]}}, "biaxial_strain_on_(0 0 1)": {"strain_%": [-2.0, -1.0, 0.0, 1.0, 2.0], "stress_GPa": [-7.89, -3.73, 0.0, 3.33, 6.28], "volume_change_per_unit_strain": 1.73, "defect": {"change_in_formation_energy_meV": [-184, -79, 0, 52, 78], "mean_distance_from_N_to_its_3_nearest_Ti_Å": [2.234, 2.224, 2.211, 2.196, 2.179]}}, "uniaxial_stress_along_[1 0 0]": {"strain_%": [-1.0, 0.0, 1.0], "stress_GPa": [-3.27, 0.0, 3.06], "volume_change_per_unit_strain": 0.73, "defect": {"change_in_formation_energy_meV": [-26, 0, 12], "mean_distance_from_N_to_its_3_nearest_Ti_Å": [2.218, 2.211, 2.202]}}}, "run_times": ["PBEsol relaxation, in the DFT code (96 atoms): 107 s on 32 vCPUs (Intel Xeon).", "PBEsol relaxation and search for lower states of the perfect supercell, in the DFT code (96 atoms): 94 s on 32 vCPUs (AMD EPYC).", "PBEsol relaxation and search for lower states, in the DFT code (96 atoms): 305 s on 32 vCPUs (Intel Xeon).", "PBEsol relaxations and searches for lower states under strain of the perfect supercell, in the DFT code, 3 runs (96 atoms): 203 to 363 s each on 32 vCPUs (AMD EPYC).", "PBEsol relaxations and searches for lower states under strain, in the DFT code, 3 runs (96 atoms): 365 to 1,434 s each on 32 vCPUs (AMD EPYC, Intel Xeon).", "r²SCAN relaxation and search for lower states of the perfect supercell, in the DFT code (96 atoms): 141 s on 32 vCPUs (AMD EPYC).", "r²SCAN relaxation and search for lower states, in the DFT code (96 atoms): 662 s on 32 vCPUs (Intel Xeon).", "RPBE relaxation and search for lower states of the perfect supercell, in the DFT code (96 atoms): 83 s on 32 vCPUs (AMD EPYC).", "RPBE relaxation and search for lower states, in the DFT code (96 atoms): 309 s on 32 vCPUs (Intel Xeon)."]}